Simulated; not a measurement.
{"title": "Selective deposition: binding and first reactions of HfCl₄ [hafnium tetrachloride] on Ge(100)-(2×1), with one H on each dimer atom", "notation": "A star marks what is bound to the surface.", "series": [{"series": "Selective deposition: HfCl₄ [hafnium tetrachloride] on each surface", "what_changes": "the surface"}, {"series": "Selective deposition: each precursor on Ge(100)-(2×1), with one H on each dimer atom", "what_changes": "the precursor"}], "method": {"slab": "The slab was cut from the bulk crystal, with 7 atomic layers and an H-capped back. The lowest 2 layers and their H are held. For this record DFT relaxed all but the 32 held atoms of the slab's 80 (Ge₅₆H₂₄), in a periodic cell of 11.31 by 11.31 Å at 90° (1.28 nm²) that is 30 Å high.", "dft": "Plane-wave PAW DFT, with a cutoff of 510 eV (around which the plane waves fade out), a 2×2 mesh of k-points shifted from Γ by 0.5 and 0.5 of a step, Gaussian smearing of 0.01 eV and a dipole correction. Each gas is one molecule in a box, at the same cutoff. Structures were converged on r²SCAN+rVV10's own forces, to 0.03 eV/Å unless a doubt says otherwise, by our optimiser, in which a learned potential only chooses the next point. Each energy is then a single point with a search for lower electronic states, magnetic ones included. The values in HSE06-D3(BJ), optB88-vdW, rev-vdW-DF2 and ωB97M-V are such single points on r²SCAN+rVV10's structures, and not those methods' own minima or saddles. ωB97M-V was run only where r²SCAN+rVV10 gives the slab a gap of over 1.2 eV in all the states concerned.", "search_for_poses": "Poses of the whole molecule were proposed by the learned potential PET-MAD-S 1.6.0 and another learned potential, from 208 starts and by brief heating. DFT relaxed 6 of the lowest. The bound state is the lowest that stayed whole, of those and of the reactions' own starts, and a lower one may exist.", "search_for_reactions": "The sorts of reaction were chosen by rule, from the molecule's groups and the face's sites. Each was searched with the potential PET-MAD (PET-MAD-S 1.6, learned from r²SCAN without spin), with D3(BJ) added, from many docked starts at a few sites of each kind and from the lowest poses, by climbing from half-made bonds and by driving them. A second search with a learned potential proposed further paths. DFT followed the likeliest paths of the likeliest sorts, going by their tops and by how firmly their products are held. A product is its own path's, and a lower one may lie at another site. A saddle has a negative curvature in DFT, and was followed down on both sides. No barrier was searched for between the gas, the bound state and a path's own start. A lower path, or another reaction altogether, may exist.", "warnings": "The optimiser's points go through the program's interface for dynamics, which can warn of a trajectory's energy whenever the search jumps to an unrelated structure. A real change of electronic state at a given structure shows against its single point, and is then listed as a doubt.", "states": "All of these are r²SCAN+rVV10's, unless a key names another method. An atom's number is its place in the cell, and a bonded neighbour is any atom within about 1.3 times the sum of the covalent radii, which at a saddle can be a mere contact. Energies count from the surface before the step, with any arriving gas far away. An imaginary wavenumber is from DFT's curvature along a direction that the optimiser's model gave, so its size is a lower limit. Bader's charges are left out where their basins were doubtful, and on a slab with covalent bonds between like atoms, where their signs can mislead. Löwdin's are on another scale, and are too positive by the electrons that their orbitals miss, as their mean shows. A slab's gap and edges are those of the whole thin slab at its k-points, surface states and underside included, so they aren't the material's own. Those points omit Γ, so they can overstate even the slab's gap, and serve only to compare states. Where a molecule has no bound empty level, its LUMO is a state of its box. The dipole is the whole cell's, and is positive where its positive end is on top. Lists of vibrations hold the other atoms still, and so can give a smaller imaginary one. Positions are those of the molecule and the atoms that hold it, with the vacuum along +z."}, "known_errors": ["This method's transition states missed our check against measurements: r²SCAN+rVV10 put 18 of 19, mostly of small molecules on silicon and metals, lower against the gas than experiments do, and was off by 0.38 eV on average (76% of their mean size, or 3.7 decades in a rate at 250 °C), and rev-vdW-DF2 by 0.30 eV (59%). A second check judged r²SCAN+rVV10's mean errors by pass marks that we fixed beforehand. Its measurements are mostly of small molecules, and its desorptions mostly of weakly bound ones, near 200 K. The 55 free-energy barriers to desorption from metals were 22% off, mostly too high, which passes, but is no better than guessing one value for all (rev-vdW-DF2 was 30% off, mostly too low, and misses). Without Au and Ag r²SCAN+rVV10's error is 32%, which would miss. The 31 on bare oxides and graphite were 18% off, which passes (rev-vdW-DF2 was 29% off, and misses). The 20 prefactors of desorption were 1.5 decades off, mostly too high, which only just passes, but is no better than guessing one value for all. The 16 free-energy barriers to a first reaction on metals were 26% off, mostly too low, which misses (rev-vdW-DF2 was 26% off, mostly too low, and misses). The 14 free-energy barriers to a layer's decomposition on metals were 51% off, mostly too high, which misses, and is no better than guessing one value for all (rev-vdW-DF2 was 50% off, and misses). The worst was four times too high, in a perfect layer that left its fragments no free site, and 3 more layers gave no value. The 10 chances that a precursor reacts at a collision were 4.2 decades off, too high in 8, which misses, and is no better than guessing one value for all (rev-vdW-DF2 was 4.0 decades off, too high in 8, and misses). About half of those references are our estimates from the dose that saturates a face, whereas the calculation is for its best site. The 12 chances that H₂ or CH₄ reacts at a collision with a metal were 1.6 decades off, too high in 12, which passes (rev-vdW-DF2 was 1.0 decades off, too high in 10, and passes). The 43 full layers' densities were 27% off, which misses. On metals the outcome was right for 42 of 43 molecules that react on heating, and 18 of 27 that leave whole, which misses. Another 5 of its slowest cases hadn't ended. No rate was checked for a precursor of Mo, Ru or Hf, on a native oxide, or for any precursor on a layer.", "In r²SCAN+rVV10, 39 bound states moved by 0.02 eV on average (1% of the binding), and by 0.2 eV at most. The tops of 34 fastest reactions moved by 0.11 eV (11% of the barrier): four were lower by 0.1 to 0.5 eV, and three were higher, the worst by 0.8 and 1.2 eV. Once a slower reaction's top fell by 0.5 eV, which made it the fastest. Both searches share their potentials and their rules for sites, so they can miss the same path.", "Outside the rates, energies are electronic ones, extrapolated to no smearing, with no zero-point, thermal or entropy terms and no spin–orbit coupling. They hold for this slab and coverage, and the slab's size wasn't varied for this case.", "The face is one ideal slab, without steps, defects or impurities other than any that its description names, and it carries one such molecule in each cell.", "These are calculated steps on ideal slabs, and no forecast of whether or where a film grows, even where the methods agree. A rule that we built on such steps called 22 of 50 published cases of selective deposition rightly (44%), where always saying “no selectivity” gets 25.", "Our H-terminated Ge(100) is taken to keep all its H, but a dimer's loss of H₂ costs only 1.3 eV on average in r²SCAN+rVV10. So a hot face has some bare dimers, whose reactions are left out, and can outweigh those that are given."], "binding": {"value": {"quantity": "adsorption energy, which is negative where it binds. With its sign turned it's the barrier to desorption, if none lies in the way of adsorption", "eV": {"r²SCAN+rVV10": -0.56, "HSE06-D3(BJ)": -0.79, "optB88-vdW": -0.63, "rev-vdW-DF2": -0.46, "ωB97M-V": -0.67}, "agreement": "The slab's 5 methods with dispersion agree on the sign, and span 0.33 eV, or 59% of r²SCAN+rVV10's value."}, "relaxed_poses_above_the_lowest_in_r²SCAN+rVV10_eV": "0.00, 0.00, 0.05, 0.05, 0.05, 0.26. These are the relaxations' own energies, before any search for a lower magnetic state.", "held_by": "no bond or hydrogen bond, going by distances", "shortest_distances_Å": {"its Hf to the face's H": 2.32}, "states": {"the surface alone": {"bonded_neighbours_Å": {"Ge50": "H74 1.54, Ge42 2.45, Ge47 2.45, Ge53 2.50", "H74": "Ge50 1.54"}, "loewdin_charges_e": {"Ge50": 0.1, "H74": -0.02, "mean of all atoms": 0.03}, "gap_eV": {"r²SCAN+rVV10": 1.39, "HSE06-D3(BJ)": 1.79}, "band_edges_from_the_vacuum_eV": {"r²SCAN+rVV10": {"highest_filled": -4.93, "lowest_empty": -3.54}, "HSE06-D3(BJ)": {"highest_filled": -5.11, "lowest_empty": -3.32}}, "dipole_e_Å": -0.01}, "the free molecule": {"bonded_neighbours_Å": {"Hf81": "Cl85 2.30, Cl82 2.30, Cl84 2.30, Cl83 2.30"}, "loewdin_charges_e": {"Hf81": 1.18, "mean of all atoms": 0.04}, "homo_lumo_gap_eV": {"r²SCAN+rVV10": 5.88, "HSE06-D3(BJ)": 6.82}}, "the bound molecule": {"bonded_neighbours_Å": {"Ge50": "H74 1.57, Ge42 2.44, Ge47 2.44, Ge53 2.50", "H74": "Ge50 1.57, Hf81 2.32", "Hf81": "Cl84 2.31, Cl83 2.31, Cl85 2.33, Cl82 2.33, H74 2.32"}, "loewdin_charges_e": {"Ge50": 0.14, "H74": -0.11, "Hf81": 1.13, "mean of all atoms": 0.03}, "gap_eV": {"r²SCAN+rVV10": 1.39, "HSE06-D3(BJ)": 1.79}, "dipole_e_Å": -0.28}}, "vibrations": {"method": "r²SCAN+rVV10, harmonic, with imaginary wavenumbers written as negative", "moving_atoms": "HCl4Hf", "zero_point_energy_less_the_reactants_eV": 0.01, "wavenumbers_per_cm": [1878, 616, 580, 385, 379, 372, 363, 124, 120, 114, 104, 99, 60, 51, 50, 36, 19, 15]}, "positions_Å": "Ge42 7.13 6.97 14.00; Ge47 10.00 9.84 14.00; Ge50 9.03 7.94 15.19; Ge53 10.80 6.17 15.26; H74 8.66 8.31 16.67; Hf81 7.45 9.52 18.23; Cl82 8.55 11.23 17.11; Cl83 8.83 8.14 19.46; Cl84 6.30 10.67 19.87; Cl85 5.74 8.42 17.11"}, "reactions": [{"sort": "a swap of its Cl for the hydrogen of the face's Ge–H", "equation": "Ge–H* + HfCl₄ → Ge–Cl* + HfHCl₃", "reacting_bonds": {"where_the_path's_search_began": "at a GeH bonded to three Ge", "bonds_to_form": ["Ge50–Cl82", "Hf81–H74"], "bonds_to_break": ["Ge50–H74"], "bonds_free_to_break_or_stay": ["Hf81–Cl82"]}, "outcome": "One saddle was found on the path.", "values": [{"quantity": "barrier, from the bound molecule to the highest saddle", "eV": {"r²SCAN+rVV10": 1.24, "HSE06-D3(BJ)": 1.24, "optB88-vdW": 1.1, "rev-vdW-DF2": 1.08, "ωB97M-V": 1.38}, "agreement": "The slab's 5 methods with dispersion span 0.30 eV, or 24% of r²SCAN+rVV10's value."}, {"quantity": "energy of the highest saddle, from the reactants apart", "eV": {"r²SCAN+rVV10": 0.68, "HSE06-D3(BJ)": 0.45, "optB88-vdW": 0.47, "rev-vdW-DF2": 0.62, "ωB97M-V": 0.71}, "agreement": "The slab's 5 methods with dispersion agree on the sign, and span 0.26 eV, or 38% of r²SCAN+rVV10's value."}, {"quantity": "reaction energy with all the products on the surface, from the reactants apart", "eV": {"r²SCAN+rVV10": 0.54, "HSE06-D3(BJ)": 0.28, "optB88-vdW": 0.4, "rev-vdW-DF2": 0.55, "ωB97M-V": 0.42}, "agreement": "The slab's 5 methods with dispersion agree on the sign, and span 0.27 eV, or 50% of r²SCAN+rVV10's value."}, {"quantity": "reaction energy with the by-product in the gas, from the reactants apart", "eV": {"r²SCAN+rVV10": 1.34, "HSE06-D3(BJ)": 1.23, "optB88-vdW": 1.19, "rev-vdW-DF2": 1.23, "ωB97M-V": 1.25}, "agreement": "The slab's 5 methods with dispersion agree on the sign, and span 0.15 eV, or 11% of r²SCAN+rVV10's value."}, {"quantity": "desorption energy of the by-product, which includes the surface's relaxation afterwards, with no barrier searched for", "eV": {"r²SCAN+rVV10": 0.8, "HSE06-D3(BJ)": 0.95, "optB88-vdW": 0.8, "rev-vdW-DF2": 0.68, "ωB97M-V": 0.84}, "agreement": "The slab's 5 methods with dispersion agree on the sign, and span 0.27 eV, or 34% of r²SCAN+rVV10's value."}], "states": [{"state": "the path's start", "is": "a minimum", "energy_eV": -0.51, "lengths_Å": {"Ge50–Cl82": 3.88, "Hf81–H74": 2.24, "Ge50–H74": 1.57, "Hf81–Cl82": 2.33}, "bonded_neighbours_Å": {"Ge50": "H74 1.57, Ge47 2.44, Ge42 2.45, Ge53 2.50", "H74": "Ge50 1.57, Hf81 2.24", "Hf81": "H74 2.24, Cl85 2.31, Cl83 2.32, Cl84 2.32, Cl82 2.33", "Cl82": "Hf81 2.33"}, "loewdin_charges_e": {"Ge50": 0.15, "H74": -0.12, "Hf81": 1.14, "Cl82": -0.27, "mean of all atoms": 0.03}, "gap_eV": {"r²SCAN+rVV10": 1.4, "HSE06-D3(BJ)": 1.8}, "dipole_e_Å": -0.35}, {"state": "the saddle", "is": "a saddle", "energy_eV": 0.68, "lengths_Å": {"Ge50–Cl82": 2.43, "Hf81–H74": 1.88, "Ge50–H74": 2.07, "Hf81–Cl82": 2.57}, "angles_deg": {"H74–Ge50–Cl82": 71, "Hf81–Cl82–Ge50": 85, "Ge50–H74–Hf81": 119, "Cl82–Hf81–H74": 71}, "imaginary_wavenumber_per_cm": 52, "bonded_neighbours_Å": {"Ge50": "Cl82 2.43, Ge42 2.45, Ge47 2.48, Ge53 2.53", "H74": "Hf81 1.88", "Hf81": "H74 1.88, Cl85 2.32, Cl83 2.33, Cl84 2.33, Cl82 2.57", "Cl82": "Ge50 2.43, Hf81 2.57"}, "loewdin_charges_e": {"Ge50": 0.27, "H74": -0.23, "Hf81": 1.1, "Cl82": -0.23, "mean of all atoms": 0.03}, "gap_eV": {"r²SCAN+rVV10": 1.35, "HSE06-D3(BJ)": 1.76}, "dipole_e_Å": -0.58}, {"state": "the path's end", "is": "a minimum", "energy_eV": 0.54, "lengths_Å": {"Ge50–Cl82": 2.28, "Hf81–H74": 1.86, "Ge50–H74": 2.86, "Hf81–Cl82": 2.72}, "bonded_neighbours_Å": {"Ge50": "Cl82 2.28, Ge47 2.44, Ge42 2.44, Ge53 2.50", "H74": "Hf81 1.86", "Hf81": "H74 1.86, Cl85 2.31, Cl83 2.33, Cl84 2.36, Cl82 2.72, Ge53 3.42", "Cl82": "Ge50 2.28, Hf81 2.72"}, "loewdin_charges_e": {"Ge50": 0.28, "H74": -0.3, "Hf81": 1.07, "Cl82": -0.18, "mean of all atoms": 0.03}, "gap_eV": {"r²SCAN+rVV10": 1.43, "HSE06-D3(BJ)": 1.83}, "dipole_e_Å": -0.71, "other_bonds_since_the_reactants": "Ge53–Hf81 formed"}, {"state": "the surface after the step", "is": "a minimum", "lengths_Å": {"Ge50–Cl82": 2.19}, "bonded_neighbours_Å": {"Ge50": "Cl82 2.19, Ge42 2.45, Ge47 2.45, Ge53 2.51", "Cl82": "Ge50 2.19"}, "loewdin_charges_e": {"Ge50": 0.31, "Cl82": -0.27, "mean of all atoms": 0.03}, "gap_eV": {"r²SCAN+rVV10": 1.4, "HSE06-D3(BJ)": 1.79}, "band_edges_from_the_vacuum_eV": {"r²SCAN+rVV10": {"highest_filled": -5.23, "lowest_empty": -3.83}, "HSE06-D3(BJ)": {"highest_filled": -5.42, "lowest_empty": -3.62}}, "dipole_e_Å": -0.23}, {"state": "the leaving gas", "is": "a molecule of HfHCl₃", "lengths_Å": {"Hf81–H74": 1.81}, "bonded_neighbours_Å": {"H74": "Hf81 1.81", "Hf81": "H74 1.81, Cl85 2.30, Cl84 2.30, Cl83 2.30"}, "loewdin_charges_e": {"H74": -0.25, "Hf81": 1.19, "mean of all atoms": 0.04}, "homo_lumo_gap_eV": {"r²SCAN+rVV10": 5.35, "HSE06-D3(BJ)": 6.31}}], "vibrations_at_its_top": {"method": "r²SCAN+rVV10, harmonic, with imaginary wavenumbers written as negative", "moving_atoms": "HCl4GeHf", "zero_point_energy_less_the_reactants_eV": -0.01, "wavenumbers_per_cm": [1531, 855, 634, 378, 365, 361, 246, 216, 208, 171, 132, 122, 120, 99, 89, 58, 41, 28, 27, 7, -46]}, "positions_Å": {"the saddle": "Ge42 7.08 6.95 13.98; Ge47 9.99 9.83 13.99; Ge50 9.00 7.89 15.18; Ge53 10.85 6.17 15.26; H74 8.35 6.66 16.72; Hf81 8.65 7.20 18.49; Cl82 8.26 9.28 17.03; Cl83 8.88 4.93 18.92; Cl84 10.74 8.01 19.12; Cl85 6.84 7.75 19.83", "the surface after the step": "Ge42 7.13 6.98 13.99; Ge47 9.99 9.84 13.99; Ge50 9.03 7.94 15.19; Ge53 10.80 6.17 15.26; Cl82 8.48 8.49 17.24"}}, {"sort": "exchange of its Cl with the face's Ge–H", "equation": "Ge–H* + HfCl₄ → Ge–HfCl₃* + HCl", "reacting_bonds": {"where_the_path's_search_began": "at a GeH bonded to three Ge, with that group's own hydrogen", "bonds_to_form": ["H74–Cl83", "Hf81–Ge50"], "bonds_to_break": ["Ge50–H74"], "bonds_free_to_break_or_stay": ["Hf81–Cl83"]}, "outcome": "One saddle was found on the path.", "values": [{"quantity": "barrier, from the bound molecule to the highest saddle", "eV": {"r²SCAN+rVV10": 1.48, "HSE06-D3(BJ)": 1.47, "optB88-vdW": 1.46, "rev-vdW-DF2": 1.4, "ωB97M-V": 1.71}, "agreement": "The slab's 5 methods with dispersion span 0.31 eV, or 21% of r²SCAN+rVV10's value."}, {"quantity": "energy of the highest saddle, from the reactants apart", "eV": {"r²SCAN+rVV10": 0.93, "HSE06-D3(BJ)": 0.68, "optB88-vdW": 0.83, "rev-vdW-DF2": 0.94, "ωB97M-V": 1.04}, "agreement": "The slab's 5 methods with dispersion agree on the sign, and span 0.36 eV, or 39% of r²SCAN+rVV10's value."}, {"quantity": "reaction energy with all the products on the surface, from the reactants apart", "eV": {"r²SCAN+rVV10": 0.72, "HSE06-D3(BJ)": 0.44, "optB88-vdW": 0.58, "rev-vdW-DF2": 0.72, "ωB97M-V": 0.71}, "agreement": "The slab's 5 methods with dispersion agree on the sign, and span 0.28 eV, or 39% of r²SCAN+rVV10's value."}, {"quantity": "reaction energy with the by-product in the gas, from the reactants apart", "eV": {"r²SCAN+rVV10": 1.15, "HSE06-D3(BJ)": 0.86, "optB88-vdW": 1.0, "rev-vdW-DF2": 1.08, "ωB97M-V": 1.12}, "agreement": "The slab's 5 methods with dispersion agree on the sign, and span 0.29 eV, or 25% of r²SCAN+rVV10's value."}, {"quantity": "desorption energy of the by-product, which includes the surface's relaxation afterwards, with no barrier searched for", "eV": {"r²SCAN+rVV10": 0.43, "HSE06-D3(BJ)": 0.42, "optB88-vdW": 0.41, "rev-vdW-DF2": 0.36, "ωB97M-V": 0.41}, "agreement": "The slab's 5 methods with dispersion agree on the sign, and span 0.07 eV, or 16% of r²SCAN+rVV10's value."}], "states": [{"state": "the saddle", "is": "a saddle", "energy_eV": 0.93, "lengths_Å": {"H74–Cl83": 1.41, "Hf81–Ge50": 2.78, "Ge50–H74": 2.07, "Hf81–Cl83": 2.71}, "angles_deg": {"Ge50–H74–Cl83": 160, "Hf81–Cl83–H74": 64, "H74–Ge50–Hf81": 58, "Cl83–Hf81–Ge50": 77}, "imaginary_wavenumber_per_cm": 240, "bonded_neighbours_Å": {"Ge50": "Ge47 2.48, Ge42 2.49, Ge53 2.51, Hf81 2.78", "H74": "Cl83 1.41", "Hf81": "Cl84 2.32, Cl85 2.32, Cl82 2.32, Cl83 2.71, Ge50 2.78", "Cl83": "H74 1.41, Hf81 2.71"}, "loewdin_charges_e": {"Ge50": -0.25, "H74": 0.19, "Hf81": 1.09, "Cl83": -0.13, "mean of all atoms": 0.03}, "gap_eV": {"r²SCAN+rVV10": 1.37, "HSE06-D3(BJ)": 1.77}, "dipole_e_Å": -0.26}, {"state": "the path's end", "is": "a minimum", "energy_eV": 0.72, "lengths_Å": {"H74–Cl83": 1.32, "Hf81–Ge50": 2.69, "Ge50–H74": 3.66, "Hf81–Cl83": 2.85}, "bonded_neighbours_Å": {"Ge50": "Ge42 2.46, Ge47 2.47, Ge53 2.52, Hf81 2.69", "H74": "Cl83 1.32", "Hf81": "Cl82 2.31, Cl84 2.33, Cl85 2.33, Cl83 2.85, Ge50 2.69", "Cl83": "H74 1.32, Hf81 2.85"}, "loewdin_charges_e": {"Ge50": -0.24, "H74": 0.25, "Hf81": 1.07, "Cl83": -0.08, "mean of all atoms": 0.03}, "gap_eV": {"r²SCAN+rVV10": 1.37, "HSE06-D3(BJ)": 1.76}, "dipole_e_Å": -0.19}, {"state": "the surface after the step", "is": "a minimum", "lengths_Å": {"Hf81–Ge50": 2.65}, "bonded_neighbours_Å": {"Ge50": "Ge42 2.46, Ge47 2.46, Ge53 2.53, Hf81 2.65", "Hf81": "Cl84 2.30, Cl85 2.30, Cl82 2.31, Ge50 2.65"}, "loewdin_charges_e": {"Ge50": -0.25, "Hf81": 1.1, "mean of all atoms": 0.03}, "gap_eV": {"r²SCAN+rVV10": 1.34, "HSE06-D3(BJ)": 1.74}, "band_edges_from_the_vacuum_eV": {"r²SCAN+rVV10": {"highest_filled": -5.02, "lowest_empty": -3.69}, "HSE06-D3(BJ)": {"highest_filled": -5.2, "lowest_empty": -3.46}}, "dipole_e_Å": -0.07}]}, {"sort": "scission of its Hf–Cl bond", "equation": "HfCl₄ → HfCl₃* + Cl*", "reacting_bonds": {"where_the_path's_search_began": "with the molecule's Hf brought to a GeH bonded to three Ge, and its Cl to a GeH bonded to three Ge, across the bond between those", "bonds_to_form": ["Hf81–Ge54", "Cl85–Ge55"], "bonds_to_break": ["Hf81–Cl85"], "bonds_free_to_break_or_stay": ["Ge54–Ge55"]}, "outcome": "Two saddles were found on the path.", "values": [{"quantity": "barrier, from the bound molecule to the highest saddle", "eV": {"r²SCAN+rVV10": 1.69, "HSE06-D3(BJ)": 1.75, "optB88-vdW": 1.5, "rev-vdW-DF2": 1.5}, "agreement": "The slab's 4 methods with dispersion span 0.25 eV, or 15% of r²SCAN+rVV10's value."}, {"quantity": "energy of the highest saddle, from the reactants apart", "eV": {"r²SCAN+rVV10": 1.14, "HSE06-D3(BJ)": 0.96, "optB88-vdW": 0.87, "rev-vdW-DF2": 1.04}, "agreement": "The slab's 4 methods with dispersion agree on the sign, and span 0.27 eV, or 24% of r²SCAN+rVV10's value."}, {"quantity": "reaction energy with all the products on the surface, from the reactants apart", "eV": {"r²SCAN+rVV10": 0.7, "HSE06-D3(BJ)": 0.41, "optB88-vdW": 0.48, "rev-vdW-DF2": 0.68}, "agreement": "The slab's 4 methods with dispersion agree on the sign, and span 0.29 eV, or 41% of r²SCAN+rVV10's value."}], "states": [{"state": "saddle 1", "is": "a saddle", "energy_eV": 1.14, "lengths_Å": {"Hf81–Ge54": 2.79, "Cl85–Ge55": 2.54, "Hf81–Cl85": 2.56, "Ge54–Ge55": 3.18}, "angles_deg": {"Cl85–Hf81–Ge54": 78, "Ge55–Ge54–Hf81": 81, "Hf81–Cl85–Ge55": 100, "Ge54–Ge55–Cl85": 71}, "imaginary_wavenumber_per_cm": 113, "bonded_neighbours_Å": {"Ge54": "H78 1.64, Ge43 2.43, Ge46 2.45, Hf81 2.79", "Ge55": "H79 1.55, Ge47 2.44, Ge48 2.49, Cl85 2.54", "Hf81": "H78 2.13, Cl82 2.31, Cl83 2.33, Cl84 2.35, Cl85 2.56, Ge54 2.79", "Cl85": "Ge55 2.54, Hf81 2.56"}, "loewdin_charges_e": {"Ge54": -0.12, "Ge55": 0.3, "Hf81": 1.07, "Cl85": -0.25, "mean of all atoms": 0.03}, "gap_eV": {"r²SCAN+rVV10": 1.1, "HSE06-D3(BJ)": 1.51}, "dipole_e_Å": -0.57, "other_bonds_since_the_reactants": "H78–Hf81 formed"}, {"state": "the path's end", "is": "a minimum", "energy_eV": 0.7, "lengths_Å": {"Hf81–Ge54": 2.6, "Cl85–Ge55": 2.18, "Hf81–Cl85": 4.33, "Ge54–Ge55": 4.29}, "bonded_neighbours_Å": {"Ge54": "H78 1.69, Ge46 2.46, Ge43 2.46, Hf81 2.60", "Ge55": "H79 1.54, Cl85 2.18, Ge48 2.44, Ge47 2.44", "Hf81": "H78 2.16, Cl83 2.30, Cl84 2.32, Cl82 2.32, Ge54 2.60", "Cl85": "Ge55 2.18"}, "loewdin_charges_e": {"Ge54": -0.1, "Ge55": 0.38, "Hf81": 1.06, "Cl85": -0.25, "mean of all atoms": 0.03}, "gap_eV": {"r²SCAN+rVV10": 1.48, "HSE06-D3(BJ)": 1.88}, "dipole_e_Å": -0.39, "other_bonds_since_the_reactants": "H78–Hf81 formed"}]}], "rates": {"about": "Rates are by transition-state theory, from each named method's energies on r²SCAN+rVV10's structures, with a value for each temperature. The spread is the range of the methods' logarithms. rev-vdW-DF2 and optB88-vdW are close kin, so their agreement shows little. Gases are ideal, with their translation, rigid rotation, symmetry number and spin. Calculated vibrations are r²SCAN+rVV10's harmonic ones, of the whole molecule and of the surface's light atoms that it engages. A small imaginary one counts as real, and any under 50 cm⁻¹ is raised to that. Estimated vibrations come from a rule of ours, which turns a gas's rigid motions into soft vibrations and is fitted to calculated ones, so their prefactors are only typical ones. On 919 calculated states, most of them outside that fit, it misses the free energy's thermal part by 12% on average (about 13-fold in a rate at 280 °C), and by far more with bulky ligands, so it's shifted to match a like calculated state where there is one. Every site is taken to cover 0.2 nm², to match the calculated one, to ignore its neighbours and to trap each molecule that strikes it while it's empty. Desorption follows from that by detailed balance. “At once” marks a constant over kT/h, about 10¹³ s⁻¹, where this theory fails and no spread is given. A reaction's rate is how fast an unreacted site is converted for good, if that were its only reaction. A product can fall back until its by-product leaves, or until a further step uses it up, which is assumed to take a second. Only the time that a site spends unreacted is counted, so a rate can exceed that step's. The rate includes the wait for a molecule, so it can't exceed the collisions, and methods that all reach that limit may still differ on the barrier. Tunnelling, other conformers and a weakly bound molecule's free gliding are left out, so the spread isn't the whole error. These are single steps on an ideal face, and not rates of growth.", "celsius": [150, 250, 350, 450], "gas_pressure_Pa": 10, "log10_collisions_with_a_site_per_second": [4.2, 4.1, 4.1, 4.0], "the_whole_molecule": {"vibrations": "calculated", "entropy_of_adsorption_J_per_mol_K_at_250_C_and_1_bar": -161, "desorption": {"log10_prefactor_per_second_at_250_C": 16.3, "arrhenius_activation_energy_eV_at_250_C": {"r²SCAN+rVV10": 0.45, "rev-vdW-DF2": 0.36, "optB88-vdW": 0.53, "HSE06-D3(BJ)": 0.69, "ωB97M-V": 0.57}, "log10_rate_constant_per_second": {"r²SCAN+rVV10": [10.9, 11.9, 12.6, 13.1], "rev-vdW-DF2": [12.0, 12.8, "at once", "at once"], "optB88-vdW": [10.0, 11.2, 12.0, 12.6], "HSE06-D3(BJ)": [8.1, 9.7, 10.7, 11.4], "ωB97M-V": [9.5, 10.8, 11.7, 12.3], "spread": [3.9, 3.1, null, null]}}, "log10_share_of_sites_taken_if_it_did_not_react": {"r²SCAN+rVV10": [-6.7, -7.8, -8.5, -9.0], "rev-vdW-DF2": [-7.9, -8.7, -9.3, -9.7], "optB88-vdW": [-5.8, -7.1, -7.9, -8.5], "HSE06-D3(BJ)": [-3.9, -5.6, -6.6, -7.4], "ωB97M-V": [-5.3, -6.7, -7.6, -8.2], "spread": [4.0, 3.1, 2.7, 2.3]}}, "reactions": [{"equation": "Ge–H* + HfCl₄ → Ge–Cl* + HfHCl₃", "vibrations": "calculated", "over_its_transition_state_from_the_bound_molecule": {"log10_prefactor_per_second_at_250_C": 12.2, "arrhenius_activation_energy_eV_at_250_C": {"r²SCAN+rVV10": 1.22, "rev-vdW-DF2": 1.07, "optB88-vdW": 1.09, "HSE06-D3(BJ)": 1.23, "ωB97M-V": 1.37}, "log10_rate_constant_per_second": {"r²SCAN+rVV10": [-2.4, 0.4, 2.3, 3.7], "rev-vdW-DF2": [-0.6, 1.9, 3.5, 4.7], "optB88-vdW": [-0.8, 1.7, 3.4, 4.6], "HSE06-D3(BJ)": [-2.4, 0.4, 2.3, 3.6], "ωB97M-V": [-4.1, -1.0, 1.1, 2.6], "spread": [3.5, 2.9, 2.4, 2.1]}}, "log10_reverse_rate_constant_per_second": {"r²SCAN+rVV10": [10.7, 11.0, 11.3, 11.4], "rev-vdW-DF2": [11.6, 11.7, 11.8, 11.9], "optB88-vdW": [11.6, 11.7, 11.8, 11.9], "HSE06-D3(BJ)": [10.4, 10.8, 11.1, 11.2], "ωB97M-V": [9.0, 9.6, 10.1, 10.4], "spread": [2.6, 2.1, 1.7, 1.5]}, "desorption_of_its_by_product": {"log10_prefactor_per_second_at_250_C": 17.5, "arrhenius_activation_energy_eV_at_250_C": {"r²SCAN+rVV10": 0.69, "rev-vdW-DF2": 0.56, "optB88-vdW": 0.68, "HSE06-D3(BJ)": 0.84, "ωB97M-V": 0.73}, "log10_rate_constant_per_second": {"r²SCAN+rVV10": [9.2, 10.8, 11.9, 12.6], "rev-vdW-DF2": [10.7, 12.0, 12.9, "at once"], "optB88-vdW": [9.3, 10.9, 11.9, 12.6], "HSE06-D3(BJ)": [7.4, 9.4, 10.6, 11.5], "ωB97M-V": [8.8, 10.4, 11.6, 12.3], "spread": [3.3, 2.6, 2.3, null]}}, "log10_chance_that_a_colliding_molecule_reacts_before_it_leaves": {"r²SCAN+rVV10": [-14.8, -12.0, -10.4, -9.5], "rev-vdW-DF2": [-13.5, -11.2, -9.9, -9.0], "optB88-vdW": [-13.1, -10.4, -8.9, -8.0], "HSE06-D3(BJ)": [-13.5, -10.8, -9.0, -8.0], "ωB97M-V": [-14.0, -11.9, -10.6, -9.6], "spread": [1.7, 1.6, 1.7, 1.6]}, "log10_rate_per_site_per_second_if_it_were_the_only_reaction": {"r²SCAN+rVV10": [-10.6, -7.9, -6.4, -5.4], "rev-vdW-DF2": [-9.3, -7.0, -5.8, -5.0], "optB88-vdW": [-8.9, -6.3, -4.8, -4.0], "HSE06-D3(BJ)": [-9.4, -6.7, -4.9, -4.0], "ωB97M-V": [-9.8, -7.8, -6.5, -5.6], "spread": [1.7, 1.6, 1.7, 1.6]}}, {"equation": "Ge–H* + HfCl₄ → Ge–HfCl₃* + HCl", "vibrations": "calculated and estimated", "over_its_transition_state_from_the_bound_molecule": {"log10_prefactor_per_second_at_250_C": 13.0, "log10_rate_constant_per_second": {"r²SCAN+rVV10": [-4.2, -0.9, 1.3, 3.0], "rev-vdW-DF2": [-3.2, -0.1, 2.0, 3.6], "optB88-vdW": [-3.9, -0.7, 1.5, 3.1], "HSE06-D3(BJ)": [-4.1, -0.8, 1.4, 3.0], "ωB97M-V": [-6.9, -3.1, -0.5, 1.3], "spread": [3.7, 3.0, 2.5, 2.3]}}, "log10_rate_per_site_per_second_if_it_were_the_only_reaction": {"r²SCAN+rVV10": [-11.2, -8.9, -7.3, -6.2], "rev-vdW-DF2": [-11.1, -8.8, -7.3, -6.2], "optB88-vdW": [-9.8, -7.8, -6.4, -5.4], "HSE06-D3(BJ)": [-8.1, -6.4, -5.3, -4.4], "ωB97M-V": [-12.3, -9.8, -8.1, -6.9], "spread": [4.2, 3.4, 2.8, 2.5]}}, {"equation": "HfCl₄ → HfCl₃* + Cl*", "note": "By r²SCAN+rVV10 at 150 °C its product mostly falls back, so its rate rests on the assumed further step, and would be higher if that is quicker.", "vibrations": "calculated and estimated", "over_its_transition_state_from_the_bound_molecule": {"log10_prefactor_per_second_at_250_C": 12.2, "log10_rate_constant_per_second": {"r²SCAN+rVV10": [-8.5, -4.5, -1.9, 0.1], "rev-vdW-DF2": [-6.2, -2.7, -0.3, 1.4], "optB88-vdW": [-6.2, -2.7, -0.3, 1.4], "HSE06-D3(BJ)": [-9.2, -5.1, -2.3, -0.3], "spread": [3.0, 2.4, 2.0, 1.7]}}, "log10_rate_per_site_per_second_if_it_were_the_only_reaction": {"r²SCAN+rVV10": [-22.0, -20.4, -19.2, -18.4], "rev-vdW-DF2": [-21.8, -20.2, -19.1, -18.3], "optB88-vdW": [-19.4, -18.3, -17.5, -16.9], "HSE06-D3(BJ)": [-18.5, -17.6, -16.9, -16.4], "spread": [3.5, 2.8, 2.3, 2.0]}}]}, "run_times": ["placing of the adsorbate's starts, by geometry alone: 3 s on 4 vCPUs (AMD EPYC).", "relaxations with a learned potential, and not DFT, 2 runs (85 atoms): 2 to 18 s each on one shared H100.", "anneals by molecular dynamics, and relaxations with a learned potential, and not DFT, 4 runs (80 to 85 atoms): 38 to 72 s each on one shared H100.", "search for poses with the learned potential PET-MAD-S 1.6.0 and D3 (85 atoms): 710 s on 16 vCPUs (AMD EPYC).", "r²SCAN+rVV10 relaxation, with the learned potential PET-MAD choosing the steps, 14 runs (80 to 85 atoms): 64 to 260 s each on 16 vCPUs (AMD EPYC, Intel Xeon).", "r²SCAN+rVV10 single point, with a search for lower electronic states, 20 runs (80 to 85 atoms): 105 to 790 s each on 16 vCPUs (AMD EPYC, Intel Xeon).", "r²SCAN+rVV10 relaxation of a molecule in the DFT code, with the learned potential PET-MAD choosing the steps, 3 runs (2 to 5 atoms): 25 to 44 s each on 8 vCPUs (AMD EPYC, Intel Xeon).", "r²SCAN+rVV10 single point of a molecule in the DFT code, with a search for lower electronic states, 3 runs (2 to 5 atoms): 24 to 68 s each on 8 vCPUs (AMD EPYC, Intel Xeon).", "search for the step's paths with the learned potential PET-MAD and D3(BJ), 3 runs (85 atoms): 1,128 to 2,531 s each on 16 vCPUs (AMD EPYC).", "first guesses at the step's saddles with the learned potential PET-MAD and D3(BJ), 3 runs (85 atoms): 232 to 243 s each on 16 vCPUs (AMD EPYC).", "searches for saddles and their ends with a learned potential, and not DFT, 9 runs (85 atoms): 10 to 151 s each on one shared H100.", "turning groups about their bonds, with no energies, 3 runs: 3 to 4 s each on 4 vCPUs (Intel Xeon).", "checks of the proposed structures with the learned potential PET-MAD and D3(BJ), 3 runs (85 atoms): 47 to 237 s each on 8 vCPUs (Intel Xeon).", "r²SCAN+rVV10 search for saddles and their ends in the DFT code, with the learned potential PET-MAD choosing the steps, 3 runs (85 atoms): 644 to 2,295 s each on 32 vCPUs (AMD EPYC, Intel Xeon).", "rev-vdW-DF2 single point of a molecule in the DFT code, with a search for lower electronic states, 3 runs (2 to 5 atoms): 24 to 44 s each on 8 vCPUs (AMD EPYC, Intel Xeon).", "optB88-vdW single point of a molecule in the DFT code, with a search for lower electronic states, 3 runs (2 to 5 atoms): 24 to 42 s each on 8 vCPUs (AMD EPYC, Intel Xeon).", "HSE06-D3(BJ) single point of a molecule in the DFT code, with a search for lower electronic states, 3 runs (2 to 5 atoms): 21 to 59 s each on 8 vCPUs (AMD EPYC, Intel Xeon).", "rev-vdW-DF2 single point, with a search for lower electronic states, 2 runs (80 to 85 atoms): 93 to 261 s each on 16 vCPUs (AMD EPYC).", "optB88-vdW single point, with a search for lower electronic states, 2 runs (80 to 85 atoms): 135 to 239 s each on 16 vCPUs (AMD EPYC, Intel Xeon).", "HSE06-D3(BJ) single point, with a search for lower electronic states, 2 runs (80 to 85 atoms): 749 to 1,033 s each on 16 vCPUs (AMD EPYC).", "rev-vdW-DF2 single points on 4 structures in the DFT code, with a search for lower electronic states, 3 runs (85 atoms): 291 to 1,274 s each on 16 vCPUs (AMD EPYC, Intel Xeon).", "optB88-vdW single points on 4 structures in the DFT code, with a search for lower electronic states, 3 runs (85 atoms): 419 to 1,285 s each on 16 vCPUs (AMD EPYC, Intel Xeon).", "HSE06-D3(BJ) single points on 4 structures in the DFT code, with a search for lower electronic states, 3 runs (85 atoms): 2,957 to 7,351 s each on 16 vCPUs (AMD EPYC, Intel Xeon).", "ωB97M-V single point of a molecule in the DFT code, with a search for lower electronic states, 3 runs (2 to 5 atoms): 46 to 131 s each on 8 vCPUs (AMD EPYC, Intel Xeon).", "ωB97M-V single point, with a search for lower electronic states (80 atoms): 3,342 s on 16 vCPUs (Intel Xeon).", "a run of the DFT code that needed more memory, 3 runs (83 to 85 atoms): 872 to 6,464 s each on 16 vCPUs (AMD EPYC, Intel Xeon).", "ωB97M-V single points on 4 structures in the DFT code, with a search for lower electronic states, 2 runs (85 atoms): 8,547 to 12,412 s each on 32 vCPUs (AMD EPYC, Intel Xeon).", "r²SCAN+rVV10 force constants by finite differences in the DFT code, 7 runs (80 to 85 atoms): 150 to 2,443 s each on 16 vCPUs (AMD EPYC, Intel Xeon).", "r²SCAN+rVV10 force constants by finite differences in the DFT code, 2 runs (5 atoms): 131 to 136 s each on 8 vCPUs (AMD EPYC, Intel Xeon).", "ωB97M-V single point, with a search for lower electronic states (85 atoms): 3,259 s on 32 vCPUs (Intel Xeon)."]}